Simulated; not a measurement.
{"formula": "CsSrCo2Br8", "space_group": "P-1", "property": "magnetic ground state among collinear orders", "method": {"name": "r²SCAN+U+rVV10 (U = 2.3 eV on Co)", "program": "dft", "known_error": "On oxides and halides with a U in our tests, it told rightly whether a magnet has a net moment or is an antiferromagnet in 158 of 184, missed measured ordered moments by 0.3 μB on average, and gave an order to 10 of 11 that really have none. Its competing phases and elements may have used any of our builds. Put on one zero, their energies agreed within 0.13 meV per atom in nine of ten, but about one magnetic run in fifty ended in another state."}, "notes": ["The moments are spins alone, and a site's is that within a sphere whose radius is about 0.4 of its atom's shortest bond.", "A label such as Br3 counts that element's sites, in the structure's order.", "In our tests on five chlorides and bromides, the gap in r²SCAN with a U was up to 1.5 eV too narrow.", "With a U, an order of the d orbitals can distort a crystal far more than it really does."], "caution": "Some of these results are doubtful; see the notes after them.", "values": {"magnetic_order": "antiferromagnetic", "kind_of_order_is_decided_in_this_method": true, "net_moment_μB_per_formula_unit": 0.0, "site_moments_μB": {"Co": [2.62, -2.62], "Br3": [0.31, -0.31], "Br4": [0.05, -0.05], "Br1": [0.06, -0.06], "Br2": [0.05, -0.05]}, "list_of_orders": [{"order": "the ground state's order (spins opposed in none of the Co–Co pairs at 5.98 Å, none at 6.15 Å, none at 6.36 Å and half at 6.42 Å)", "energy_meV_per_magnetic_atom": -1.5}, {"order": "spins opposed in none of the Co–Co pairs at 5.98 Å, all at 6.15 Å, none at 6.36 Å and half at 6.42 Å", "energy_meV_per_magnetic_atom": -1.4}, {"order": "spins opposed in none of the Co–Co pairs at 5.98 Å, none at 6.15 Å, all at 6.36 Å and half at 6.42 Å", "energy_meV_per_magnetic_atom": -1.1}, {"order": "spins opposed in none of the Co–Co pairs at 5.98 Å, all at 6.15 Å, all at 6.36 Å and half at 6.42 Å", "energy_meV_per_magnetic_atom": -0.9}, {"order": "parallel spins", "energy_meV_per_magnetic_atom": 0}, {"order": "spins opposed in all of the Co–Co pairs at 5.98 Å, all at 6.15 Å, all at 6.36 Å and all at 6.42 Å", "energy_meV_per_magnetic_atom": 8.3}]}, "structure": {"cell": {"a": 6.855, "b": 6.945, "c": 10.384, "alpha": 107.76, "beta": 90.55, "gamma": 119.02}, "sites": [["Cs", "1a", 0, 0, 0], ["Sr", "1f", 0.5, 0, 0.5], ["Co", "2i", 0.2687, 0.4938, 0.752], ["Br", "2i", 0.0765, 0.8789, 0.3159], ["Br", "2i", 0.2217, 0.7834, 0.6984], ["Br", "2i", 0.3669, 0.6236, 0.0002], ["Br", "2i", 0.4101, 0.5154, 0.3296]], "relaxed_in": "r²SCAN+U+rVV10 (U = 2.3 eV on Co)", "starting_structure": "a calculated one from the Alexandria database"}, "ground_state": {"method": "r²SCAN+U+rVV10", "program": "dft", "energy_above_hull_meV_per_atom": 96}, "notes_on_the_results": {"notes": ["By their coarse meshes of k-points, the list's energies can be several meV off.", "The crystal's relaxation began in space group R-3 with 12 atoms in the primitive cell, and didn't keep that symmetry.", "Spins are parallel out to 6.36 Å, and opposed in half of the Co–Co pairs at 6.42 Å and in all at 6.48 Å. The spins form alternating (010) layers, 5.7 Å apart.", "This is the lowest state found from 18 collinear starts. The list's distances and energies, per Co, are from rougher runs with fewer k-points, on the structure relaxed from parallel spins. With the full k-points, and relaxed only where that promised a gain, this state lies 1.5 meV per Co below parallel spins. Relaxing this order promised next to no gain, so its structure is the one to which the parallel start relaxed. The list leaves out further states, from −0.2 up.", "By our own fit to the orders' energies, the couplings compete. So a non-collinear order, which this search leaves out, may be lower.", "The electrons with a U may settle in several states, and this is the lowest that a search found in this cell. The orbitals with a U have less symmetry than the starting structure, and the atoms were free to follow."]}}